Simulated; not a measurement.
{"formula": "NiCu4Ga", "space_group": "C2/m", "property": "optical response and colour of a metal", "method": {"name": "r²SCAN", "program": "dft", "known_error": "In our tests on 21 metals, its reflectance near 633 nm missed the measured one by 4 percentage points in the median, but by 19 to 28 in copper, TiN and AuAl₂, and in an earlier test by 38 in VN."}, "notes": ["The spectrum is that of independent particles, without local fields or spin–orbit coupling. The free electrons' damping isn't calculated, but taken as 0.1 eV. The transitions between bands are smeared by 0.1 eV, and their lifetimes, which would smooth peaks and dips, are left out.", "A reflectance is a flat surface's at normal incidence, and the colour is that of its mirror reflection in daylight. They and ε are means over polarisations. The film is free-standing and has that mean ε, and the sunlight is AM1.5G. The sphere is far smaller than the wavelength, and a value for a range is a mean over photon energy.", "r²SCAN puts the filled d bands of Cu too high, so any transitions from them begin too low, in a true metal by some tenths of an eV.", "The lowest plasmon is taken as the first energy at which ε₁ rises through zero with an ε₂ under 2, or under 5 if that zero is sharp. The strongest peak of energy loss can lie far higher. Over 8 eV ε₁ often grazes zero, so the plasmon can be many eV wide, and another zero could have counted. Its energy hasn't been tested against measurement."], "structure": {"cell": {"a": 8.033, "b": 3.675, "c": 5.007, "beta": 108.92}, "sites": [["Ni", "2a", 0, 0, 0], ["Cu", "4i", 0.333, 0, 0.1625], ["Cu", "4i", 0.3334, 0, 0.672], ["Ga", "2c", 0, 0, 0.5]], "relaxed_in": "r²SCAN", "starting_structure": "a calculated one from the Alexandria database"}, "values": {"unscreened_plasma_energy_of_free_electrons_eV": 6.46, "least_unscreened_plasma_energy_over_polarisations_eV": 6.07, "polarisation_of_plasmon_and_onset": "in the direction in which the crystal conducts best", "lowest_plasmon_eV": 11.96, "interband_onset_eV": null, "reflectance_percent": {"450 nm": 59, "550 nm": 65, "633 nm": 67, "650 nm": 68}, "permittivity_at_633_nm": {"ε1": -12, "ε2": 17}, "interband_ε2": {"0.5 eV": 105, "0.75 eV": 36, "1 eV": 19, "1.25 eV": 19, "1.5 eV": 20, "2 eV": 16, "3 eV": 8.4, "5 eV": 8.0}, "plasmonic_quality_−ε1/ε2_at_633_nm": 0.7, "colour_CIELAB": {"L*": 85, "a*": -1, "b*": 6, "C*": 6}, "sunlight_absorbed_by_an_opaque_piece_percent": 28, "daylight_through_a_10_nm_film_percent": 28, "width_of_hyperbolic_range_eV": 0.0, "absorption_of_a_small_sphere_in_water_um2_per_um3": {"400 to 700 nm": 21, "700 to 1350 nm": 4.1}, "mean_interband_ε2_from_800_to_2500_nm": 32}, "ground_state": {"method": "r²SCAN", "program": "dft", "energy_above_hull_meV_per_atom": 48, "magnetic_order": "none"}, "notes_on_the_results": {"notes": ["The free electrons' plasma energy is 6.46 eV (7.1 at 27° from a, 6.1 at 46° from c and 6.1 along b). The plasmon is given for light polarised in the direction in which the crystal conducts best. With the transitions between bands, the lowest plasmon lies at 11.96 eV, where that polarisation's ε₁ rises through zero and ε₂, with the free electrons' part, is 1.8.", "Up to 8 eV, the mean ε₂ of the transitions between bands has a local peak of 8.0 at 5.1 eV. For light polarised in the direction in which the crystal conducts best, the ε₂ of the transitions between bands is already over 1 at 0.3 eV, the lowest energy that is looked at, so no onset is given. A clear window, in which it stays under 1 just above the plasmon, is looked for only where the plasmon lies under 5 eV.", "At 633 nm, depending on the polarisation, the reflectance runs from 64 to 71%, a contrast of 8 points by the unrounded values.", "The absorption of a small sphere of it in water has no strong, clear peak between 0.5 and 5 eV, but rises to 57 μm² per μm³ by 5 eV. The sphere's plasmon needs ε₁ near −3.5 and a small ε₂.", "From 4.46 eV to 5.14 eV, ε₁ is negative for one polarisation and positive for another. But to count as hyperbolic it has to be larger in size than ε₂ in both, and no such range is 0.05 eV wide. Within that stretch it comes nearest at 4.98 eV, where ε is −1.0 + 7.9i at 19° from a and 1.1 + 8.3i along b."]}, "run_times": {"this_property": ["r²SCAN single point with independent-particle optics (6 atoms, 972 k-points, 84 bands, k·p interpolation between the k-points): 87 s on 4 vCPUs (AMD EPYC)."]}}